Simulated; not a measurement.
{"formula": "ScCuB4", "space_group": "Pbam", "property": "Bader charges", "method": {"name": "r²SCAN, with Bader's analysis of the density", "program": "our DFT code", "known_error": "In our tests on over 100 crystals, our DFT code's and VASP's mean charges of an element differed by 0.01 e in the median, and by about 0.3 e at most, in perchlorates, where our DFT code's match a calculation with all the electrons."}, "notes": ["Sites are numbered by element in the order of the structure's list, and are given only where an element's atoms differ by 0.05 e or more.", "A Bader charge is not an oxidation state: in a salt it's usually smaller, and in an alloy it also counts how the atoms share the space.", "Our own script averages the atoms' charges, and gives any maximum of the density on a bond between two like atoms of a non-metal or metalloid to those atoms.", "Electrons between the atoms, as in an electride, count as an atom's unless the density has a maximum there."], "values": {"mean_charges_e": {"Sc": 1.71, "Cu": 0.32, "B": -0.51}, "charges_of_unlike_sites_e": {"B1": -0.49, "B2": -0.57, "B3": -0.45, "B4": -0.52}, "mean_basin_volumes_Å3": {"Sc": 9.5, "Cu": 9.8, "B": 8.8}}, "structure": {"cell": {"a": 5.784, "b": 11.264, "c": 3.354}, "sites": [["Sc", "4g", 0.124, 0.1513, 0], ["Cu", "4g", 0.1339, 0.4108, 0], ["B", "4h", 0.0264, 0.695, 0.5], ["B", "4h", 0.1166, 0.5507, 0.5], ["B", "4h", 0.1346, 0.969, 0.5], ["B", "4h", 0.2106, 0.8137, 0.5]], "relaxed_in": "r²SCAN", "starting_structure": "a calculated one from the Open Quantum Materials Database"}, "ground_state": {"method": "r²SCAN", "program": "our DFT code", "energy_above_hull_meV_per_atom": 50, "magnetic_order": "none"}, "run_times": {"this_property": ["Our DFT code, r²SCAN single point with Bader charges (24 atoms, 396 k-points): 21 s on 16 vCPUs (Intel Xeon)."]}}